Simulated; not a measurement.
{"formula": "C28H24HgN2O2S2", "space_group": "P-1", "property": "effective masses", "method": {"name": "r²SCAN+rVV10 without spin–orbit coupling or phonons, as the bare bands' conductivity masses, averaged over each edge's carriers at 300 K", "program": "The DFT code and BoltzTraP2 26.3.1"}, "notes": ["A carrier's mass is the harmonic mean over directions.", "The distance to the next band is the least at one k-point, among the states within 0.1 eV of the edge.", "A density-of-states mass gives the effective density of states at 300 K, and can lie under the conductivity mass where a band isn't parabolic.", "Values are capped at 50 mₑ. A heavier mass is only rough, and the interpolation's noise can make it far too light.", "Coordinates of k are in the reciprocal axes of the conventional cell.", "The remaining notes are on the crystal's structure and ground state.", "In a crystal of molecules, the gap in r²SCAN+rVV10 was typically 35 to 45% narrower than by G₀W₀ in our tests."], "caution": "Some of these results are doubtful; see the notes after them.", "values": {"electron_mass_mₑ": 21, "electron_masses_by_direction_mₑ": {"at 19° from the normal to the ab plane": 14, "at 21° from a": 21, "at 7° from b": 42}, "electron_density_of_states_mass_mₑ": 9.5, "effective_density_of_conduction_states_at_300_K_per_cm3": 7.4e+20, "conduction_bottom_at": "near k = (0.07, 0.3, −0.45)", "distance_to_the_next_conduction_band_eV": 0.3, "hole_mass_mₑ": 11, "hole_masses_by_direction_mₑ": {"at 4° from a": 4.9, "at 8° from b": 14, "normal to the ab plane": "over 50"}, "hole_density_of_states_mass_mₑ": 9.5, "effective_density_of_valence_states_at_300_K_per_cm3": 7.4e+20, "valence_top_at": "zone-boundary point k = (0.5, −0.5, 0)", "distance_to_the_next_valence_band_eV": 0.08}, "structure": {"cell": {"a": 4.631, "b": 11.307, "c": 12.069, "alpha": 102.53, "beta": 99.54, "gamma": 93.65}, "sites": [["N", "2i", 0.1841, 0.1964, 0.8556], ["H", "2i", 0.021, 0.7893, 0.1271], ["H", "2i", 0.0863, 0.0327, 0.7308], ["H", "2i", 0.1651, 0.4924, 0.3387], ["H", "2i", 0.1492, 0.5822, 0.1682], ["H", "2i", 0.2028, 0.6714, 0.6071], ["H", "2i", 0.2263, 0.4316, 0.5435], ["H", "2i", 0.2578, 0.9631, 0.4337], ["H", "2i", 0.2689, 0.2777, 0.3236], ["H", "2i", 0.2562, 0.4594, -0.0136], ["H", "2i", 0.4055, 0.338, 0.7048], ["H", "2i", 0.4373, 0.1105, 0.7436], ["H", "2i", 0.4451, 0.8677, 0.5951], ["Hg", "1a", 0, 0, 0], ["C", "2i", 0.085, 0.1813, 0.6463], ["C", "2i", 0.1167, 0.3457, 0.5486], ["C", "2i", 0.1231, 0.712, 0.5358], ["C", "2i", 0.1549, 0.8758, 0.4383], ["C", "2i", 0.205, 0.1228, 0.7428], ["C", "2i", 0.2187, 0.2929, 0.6393], ["C", "2i", 0.2129, 0.4391, 0.259], ["C", "2i", 0.2048, 0.4897, 0.1635], ["C", "2i", 0.2589, 0.8228, 0.529], ["C", "2i", 0.2751, 0.3194, 0.2512], ["C", "2i", 0.2649, 0.4207, 0.0614], ["C", "2i", 0.3375, 0.2497, 0.1492], ["C", "2i", 0.337, 0.302, 0.054], ["C", "2i", 0.4119, 0.2318, 0.9438], ["O", "2i", 0.3318, 0.7892, 0.0626], ["S", "2i", 0.4059, 0.0961, 0.1438]], "relaxed_in": "r²SCAN+rVV10", "starting_structure": "a measured one from the Crystallography Open Database"}, "ground_state": {"method": "r²SCAN+rVV10", "program": "dft", "energy_above_hull_meV_per_atom": 176, "magnetic_order": "none"}, "notes_on_the_results": {"notes": ["Holes, whose edge lies at the zone-boundary point k = (0.5, −0.5, 0): 4.89 mₑ at 4° from a, 14.2 at 8° from b and 390 normal to the ab plane, with a harmonic mean of 10.8. Their density-of-states mass, with all bands and valleys, is 9.52 mₑ. At the edge's own wavevector, the next band lies 0.46 eV lower. Among the states within 0.1 eV of the edge, that vertical distance falls to about 0.08 eV.", "HSE06 puts the conduction bottom at zone-boundary point k = (0, 0.5, −0.5), so the electrons' masses may differ from these.", "HSE06 puts the valence top at zone-boundary point k = (0, 0.5, −0.5), so the holes' masses may differ from these.", "The remaining notes are on the crystal's structure and ground state.", "Its volume ends 7% smaller than in the measured structure from which it began. The calculation leaves out thermal and zero-point expansion."], "on_the_method": {"known_error": "We have no test on crystals of molecules or on bands as narrow as its electrons' and holes', whose masses depend strongly on the functional, and whose real carriers often hop as small polarons."}}, "run_times": {"this_property": ["r²SCAN+rVV10 single point with band energies, 5 runs (59 atoms, 20 k-points): from 13 s (bands at 1 k-point) to 83 s (bands at 244 k-points) on 16 vCPUs (Intel Xeon), summing to 4.1 min.", "BoltzTraP2, band interpolation and Boltzmann transport (59 atoms, 4 bands, 258 irreducible k-points): 4 s on 4 vCPUs (Intel Xeon).", "Together these used 66 vCPU-minutes."]}}